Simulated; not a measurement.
{"material": "amorphous SiO₂/largely crystalline HfO₂ with an oxide layer of 75% Sr and 25% Te", "family": "dipole layers between amorphous silica and largely crystalline hafnia", "design": {"dopant": "Te", "codopant": "Sr", "share": 75}, "added_cations_1e14_per_cm2": {"Sr": 5.44, "Te": 1.81}, "method": "Learned potentials made this structure. NEP89 quenched the two films, and PET-MAD relaxed them, and then, with every mass set to 25 u, melted the middle of the stack at 5000 K, held it at 3200 K for 4.5 ps, cooled it to 1400 K in 9 ps and then to 100 K, and relaxed it. r²SCAN at 500 eV (PAW, Γ point, dipole correction) then relaxed it for up to 12 steps, towards 0.12 eV/Å. Atoms tagged 0 stayed where the potentials put them, and those tagged 2 moved as one body. The undoped stacks' and crystalline oxides' values were calculated beforehand in the DFT code, with the same PAW files. A threshold shift is the vacuum step of a blank, which is the same stack with a layer of HfO₂, less this stack's.", "check_against_measurements": "This method missed its check: for six elements, differences between mean shifts were 0.32 V off, where 0.25 was allowed and predicting no change gives 0.44. That supports a large change's direction, and not its size. The other quantities are unchecked. Measured with Sr alone, in other stacks: the most negative of five caps of unknown dose (Kirsch et al., Applied Physics Letters, 2008), whose shifts were 0.25 to 0.6 V in size (Sivasubramani et al., VLSI Symposium 2007). No measured shift was compared for Te.", "limits": "There is no silicon channel, gate metal or fixed charge, and the layer was put at the interface by hand. The potentials have no explicit long-range electrostatics. PET-MAD's energies favour large dipoles more than r²SCAN's do, so it probably exaggerates differences between layers. The slab's free faces can set its gap. The melt's height is fixed by an assumed volume for each oxide, which the added thickness mostly repeats.", "note": "This is one small glass. Its step scatters from glass to glass by 0.6 to 1.2 V, depending on the layer, so only the mean of many is a prediction. A state's shares are as the DFT code divides it among the atoms, and another division would give other shares.", "zero_of_the_shifts": "The blank only adds HfO₂ to HfO₂, which should shift nothing, yet its vacuum step lies 0.26 ± 0.05 V from that of the stack with no layer, for an unknown cause. So the zero of these shifts is unsure by about that much, and those from the blank were mostly more negative than the measured ones.", "threshold_shift_of_all_cells_V": {"mean": -1.175, "standard_error": 0.09, "cells": 128, "mean_from_the_stack_with_no_layer": -0.911}, "r2SCAN": {"vacuum_step_hafnia_less_silica_eV": -0.641, "slab_gap_eV": 4.028, "highest_filled_state_shares": {"Si": 0.02, "O": 0.78, "Hf": 0.01, "Sr": 0.01, "Te": 0.18}, "lowest_empty_state_shares": {"Si": 0.05, "O": 0.5, "Hf": 0.01, "Sr": 0.03, "Te": 0.4}, "threshold_shift_V": -0.732, "largest_force_left_eV_per_angstrom": 0.147, "dopants": {"Sr": {"effective_coordination_number": 5.53, "oxygen_bond_angstrom": 2.56, "share_of_its_oxygens_on_Si": 0.33, "share_of_its_oxygens_on_Hf": 0.67}, "Te": {"effective_coordination_number": 3.25, "oxygen_bond_angstrom": 1.922, "share_of_its_oxygens_on_Si": 0.57, "share_of_its_oxygens_on_Hf": 0.0}}, "Si_O_Si_bridges": 42, "oxygens_on_one_Si": 12, "O_O_bonds": 0}, "structure_from_the_learned_potentials": {"cell_angstrom": [10.5, 10.5, 29.0], "elements": "Si Si Si O Si O Si O O O O Si Si Si Si O O Si O Si Si O O Si O Si O O Si O O Si O Si O Si Si O Si Si Si O O O O O O O O Si O O O O Si O O O O O O O O O O O O O O O O O O Hf Hf O O O O O O O O O Hf O O O O O O O O Hf O O O Hf O Hf O O Hf O Hf Hf Hf O O O Hf O O Hf Hf O O Hf O O Hf Hf O O O Hf Hf O O Hf Hf O Hf O O O O Hf Hf O O Hf O O Sr Sr Sr O O Sr O O Te Sr Sr O O O O Te O O", "tags": "101111000111011101011101101001101000010001110000010101001001000001010111211112112111222122212111221211221122222222112222112121111211212112121221111111111111111111", "positions_angstrom": [[2.838, 7.335, 12.243], [4.583, 10.281, 5.994], [4.622, 6.261, 10.323], [8.926, 10.253, 11.985], [9.446, 0.482, 16.452], [8.238, 3.786, 9.975], [7.96, 3.932, 8.38], [3.571, 0.845, 5.236], [2.392, 4.998, 7.498], [9.5, 2.887, 13.971], [5.837, 6.95, 9.514], [8.695, 9.023, 13.106], [2.43, 1.911, 5.753], [4.334, 1.649, 12.93], [4.351, 3.285, 10.259], [3.076, 0.562, 9.736], [4.439, 0.126, 7.597], [1.636, 4.498, 11.349], [9.932, 1.533, 7.252], [9.19, 4.883, 10.737], [9.901, 10.256, 10.653], [4.371, 6.919, 11.762], [4.771, 2.489, 8.774], [2.47, 10.357, 11.108], [5.109, 4.699, 10.368], [3.667, 1.329, 8.398], [3.284, 6.385, 9.445], [2.744, 3.464, 5.325], [8.448, 7.494, 6.551], [8.222, 7.538, 12.509], [8.105, 1.184, 15.845], [3.612, 7.319, 6.281], [1.931, 6.072, 11.626], [7.721, 10.218, 5.812], [0.664, 5.128, 5.632], [2.115, 6.365, 8.329], [6.062, 6.389, 8.019], [5.77, 1.064, 13.504], [2.249, 4.91, 5.873], [8.604, 1.15, 8.106], [9.87, 1.815, 5.648], [2.758, 3.644, 10.483], [2.692, 7.338, 13.816], [8.934, 6.322, 10.031], [9.361, 3.34, 5.311], [0.924, 1.578, 5.184], [7.606, 2.42, 7.921], [9.434, 7.773, 7.828], [8.337, 8.736, 5.51], [9.9, 7.379, 9.286], [4.711, 6.505, 7.159], [3.614, 2.449, 14.092], [7.852, 10.403, 7.425], [10.024, 8.745, 10.125], [9.651, 4.77, 6.054], [9.295, 4.494, 7.627], [0.764, 6.575, 9.11], [6.132, 10.405, 5.467], [3.072, 6.178, 5.225], [8.656, 4.853, 12.243], [4.128, 8.732, 5.695], [7.008, 7.414, 7.244], [8.808, 6.131, 5.72], [6.715, 4.896, 8.009], [2.352, 7.602, 7.29], [0.871, 0.295, 11.054], [8.712, 0.802, 5.069], [2.506, 8.74, 11.374], [2.51, 1.845, 7.38], [9.084, 0.772, 9.637], [7.598, 9.522, 14.131], [0.215, 4.371, 10.554], [8.61, 1.73, 23.858], [3.115, 6.911, 19.701], [8.396, 0.122, 19.841], [4.462, 6.908, 18.118], [4.264, 0.046, 18.285], [8.58, 3.48, 21.903], [1.385, 3.956, 15.461], [9.761, 1.742, 20.269], [0.926, 8.716, 23.931], [4.548, 8.675, 20.203], [9.679, 3.539, 18.236], [1.86, 6.496, 17.833], [4.735, 5.218, 22.388], [8.614, 8.722, 23.867], [8.578, 10.469, 21.911], [7.062, 7.634, 18.6], [5.855, 3.471, 22.091], [3.365, 1.722, 23.87], [8.583, 6.98, 21.902], [4.485, 1.785, 20.233], [0.61, 6.974, 22.102], [3.133, 3.491, 19.819], [1.943, 1.773, 20.123], [9.766, 5.195, 20.274], [3.366, 8.713, 23.858], [7.324, 6.971, 23.484], [2.024, 8.616, 19.781], [9.99, 5.226, 22.389], [4.411, 3.492, 18.187], [4.472, 5.205, 20.213], [7.319, 3.476, 23.484], [3.331, 6.952, 21.91], [8.508, 6.897, 19.735], [2.937, 10.444, 19.78], [9.99, 8.721, 22.4], [3.325, 10.475, 21.913], [3.326, 3.462, 21.904], [3.364, 5.209, 23.864], [9.991, 1.724, 22.396], [0.924, 1.724, 23.926], [0.921, 5.224, 23.922], [7.322, 10.473, 23.492], [5.44, 8.789, 18.289], [6.795, 10.311, 18.692], [0.603, 3.474, 22.105], [2.075, 10.469, 23.501], [6.175, 8.719, 23.915], [0.604, 10.471, 22.118], [8.312, 3.494, 19.778], [5.77, 5.12, 18.344], [6.17, 5.222, 23.913], [1.68, 0.264, 18.14], [8.611, 5.23, 23.854], [0.554, 5.143, 18.598], [5.754, 1.67, 18.604], [6.451, 5.482, 16.574], [6.973, 3.319, 18.196], [2.074, 6.965, 23.494], [6.396, 0.25, 15.304], [1.754, 3.442, 18.196], [4.734, 1.723, 22.393], [9.367, 8.773, 20.127], [6.172, 1.728, 23.917], [7.22, 1.789, 20.136], [7.233, 5.25, 19.798], [4.742, 8.717, 22.391], [0.532, 1.833, 18.597], [5.85, 10.472, 22.107], [0.203, 1.532, 16.298], [2.074, 3.47, 23.492], [5.856, 6.968, 22.093], [1.927, 5.223, 20.085], [7.817, 7.572, 16.15], [3.131, 1.963, 16.443], [8.314, 3.812, 16.098], [10.128, 8.472, 13.668], [9.608, 6.576, 18.086], [3.021, 5.935, 15.674], [1.41, 3.845, 12.783], [3.282, 0.527, 12.338], [9.744, 6.496, 13.232], [0.567, 8.607, 17.837], [7.835, 2.287, 12.308], [9.378, 0.546, 18.128], [5.813, 9.109, 16.292], [4.904, 2.43, 11.542], [9.09, 5.961, 14.87], [0.858, 2.65, 14.22], [5.509, 1.517, 16.531], [9.552, 9.43, 16.178]]}, "structure_after_r2SCAN": {"cell_angstrom": [10.5, 10.5, 29.0], "elements": "Si Si Si O Si O Si O O O O Si Si Si Si O O Si O Si Si O O Si O Si O O Si O O Si O Si O Si Si O Si Si Si O O O O O O O O Si O O O O Si O O O O O O O O O O O O O O O O O O Hf Hf O O O O O O O O O Hf O O O O O O O O Hf O O O Hf O Hf O O Hf O Hf Hf Hf O O O Hf O O Hf Hf O O Hf O O Hf Hf O O O Hf Hf O O Hf Hf O Hf O O O O Hf Hf O O Hf O O Sr Sr Sr O O Sr O O Te Sr Sr O O O O Te O O", "tags": "101111000111011101011101101001101000010001110000010101001001000001010111211112112111222122212111221211221122222222112222112121111211212112121221111111111111111111", "positions_angstrom": [[2.83, 7.391, 12.218], [4.583, 10.281, 5.994], [4.615, 6.309, 10.308], [8.968, 10.34, 12.032], [9.294, 1.092, 16.348], [8.232, 3.811, 9.974], [7.96, 3.932, 8.38], [3.571, 0.845, 5.236], [2.392, 4.998, 7.498], [9.752, 3.502, 13.846], [5.836, 6.99, 9.498], [8.577, 9.172, 13.173], [2.43, 1.911, 5.753], [4.27, 1.681, 12.862], [4.242, 3.373, 10.17], [3.056, 0.566, 9.71], [4.439, 0.126, 7.597], [1.637, 4.548, 11.303], [9.932, 1.533, 7.252], [9.067, 4.959, 10.785], [9.898, 10.276, 10.667], [4.361, 6.948, 11.751], [4.771, 2.489, 8.774], [2.462, 10.36, 11.078], [5.073, 4.744, 10.306], [3.667, 1.329, 8.398], [3.27, 6.467, 9.445], [2.744, 3.464, 5.325], [8.448, 7.494, 6.551], [8.082, 7.739, 12.476], [8.072, 1.692, 15.411], [3.612, 7.319, 6.281], [1.902, 6.104, 11.688], [7.721, 10.218, 5.812], [0.664, 5.128, 5.632], [2.115, 6.365, 8.329], [6.062, 6.389, 8.019], [5.803, 1.255, 13.326], [2.249, 4.91, 5.873], [8.604, 1.15, 8.106], [9.87, 1.815, 5.648], [2.656, 3.836, 10.197], [2.718, 7.54, 13.778], [8.901, 6.376, 10.025], [9.361, 3.34, 5.311], [0.924, 1.578, 5.184], [7.606, 2.42, 7.921], [9.434, 7.773, 7.828], [8.337, 8.736, 5.51], [9.903, 7.398, 9.292], [4.711, 6.505, 7.159], [3.634, 2.283, 14.178], [7.852, 10.403, 7.425], [10.02, 8.76, 10.144], [9.651, 4.77, 6.054], [9.295, 4.494, 7.627], [0.751, 6.556, 9.107], [6.132, 10.405, 5.467], [3.072, 6.178, 5.225], [8.356, 5.028, 12.219], [4.128, 8.732, 5.695], [7.008, 7.414, 7.244], [8.808, 6.131, 5.72], [6.715, 4.896, 8.009], [2.352, 7.602, 7.29], [0.871, 0.315, 11.043], [8.712, 0.802, 5.069], [2.482, 8.741, 11.278], [2.51, 1.845, 7.38], [9.087, 0.762, 9.626], [7.48, 9.768, 14.151], [0.096, 4.443, 10.783], [8.44, 2.361, 23.816], [2.932, 7.522, 19.679], [8.263, 0.748, 19.8], [4.287, 7.521, 18.115], [4.099, 0.674, 18.216], [8.41, 4.112, 21.861], [1.715, 4.293, 15.258], [9.619, 2.362, 20.199], [0.755, 9.347, 23.889], [4.363, 9.315, 20.166], [9.492, 4.19, 18.162], [1.718, 7.087, 17.81], [4.564, 5.85, 22.346], [8.444, 9.354, 23.825], [8.407, 11.101, 21.869], [6.883, 8.19, 18.557], [5.684, 4.103, 22.049], [3.194, 2.354, 23.828], [8.413, 7.612, 21.86], [4.319, 2.386, 20.202], [0.44, 7.606, 22.06], [2.951, 4.091, 19.775], [1.774, 2.393, 20.044], [9.608, 5.822, 20.231], [3.196, 9.345, 23.816], [7.154, 7.603, 23.442], [1.854, 9.229, 19.745], [9.82, 5.858, 22.347], [4.252, 4.061, 18.158], [4.305, 5.817, 20.169], [7.148, 4.107, 23.442], [3.161, 7.583, 21.868], [8.355, 7.522, 19.695], [2.768, 11.058, 19.737], [9.82, 9.353, 22.359], [3.154, 11.106, 21.871], [3.155, 4.094, 21.862], [3.194, 5.841, 23.822], [9.821, 2.355, 22.354], [0.753, 2.356, 23.884], [0.751, 5.856, 23.88], [7.152, 11.105, 23.45], [5.279, 9.375, 18.273], [6.606, 10.859, 18.789], [0.432, 4.105, 22.063], [1.905, 11.101, 23.459], [6.005, 9.351, 23.873], [0.433, 11.103, 22.076], [8.172, 4.122, 19.748], [5.59, 5.723, 18.376], [5.999, 5.854, 23.871], [1.479, 0.85, 18.104], [8.441, 5.862, 23.813], [0.391, 5.76, 18.56], [5.637, 2.247, 18.623], [6.088, 6.025, 16.529], [6.793, 3.945, 18.221], [1.904, 7.597, 23.453], [6.29, 0.678, 15.222], [1.575, 4.071, 18.14], [4.563, 2.355, 22.352], [9.211, 9.406, 20.057], [6.001, 2.36, 23.875], [7.076, 2.406, 20.118], [7.09, 5.872, 19.784], [4.572, 9.349, 22.349], [0.353, 2.464, 18.496], [5.679, 11.104, 22.065], [0.038, 2.155, 16.276], [1.904, 4.101, 23.45], [5.686, 7.6, 22.051], [1.755, 5.828, 20.061], [7.689, 8.023, 16.145], [3.139, 2.409, 16.48], [7.927, 4.197, 16.078], [9.891, 8.501, 13.889], [9.444, 7.2, 18.041], [3.146, 6.39, 15.768], [1.798, 3.605, 12.573], [3.301, 0.478, 12.309], [9.457, 6.583, 13.275], [0.45, 9.175, 17.763], [8.016, 2.39, 12.561], [9.037, 1.312, 17.988], [5.678, 9.623, 16.282], [4.618, 2.553, 11.507], [8.65, 6.171, 14.864], [0.993, 2.937, 14.201], [5.635, 2.044, 16.513], [9.413, 10.031, 16.17]]}, "run_times": ["melt and quench of 2 cells with the learned potential PET-MAD, 64 runs (162 atoms): 2,706 to 5,179 s each on 4 vCPUs (AMD EPYC, Intel Xeon).", "r²SCAN relaxation, 128 runs (162 atoms): 121 to 1,333 s each on 16 vCPUs (AMD EPYC, Intel Xeon).", "HSE06 single point, 4 runs (162 atoms): 609 to 1,243 s each on 16 vCPUs (AMD EPYC, Intel Xeon)."]}